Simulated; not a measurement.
{"property": "XPS core-level shifts at a defect", "host": "fluorite CaF₂", "formula": "CaF2", "space_group": "Fm-3m", "defect": "Na on a site of Ca next to O on a site of F", "symbol": "Na_Ca–O_F(+2)", "charge": 2, "series": ["Core-level shifts of Na in fluorite CaF₂"], "method": "Every value is calculated by DFT, and not measured, in the plane-wave PAW program VASP 6.6.1. The cell has 120 sites, on a lattice from r²SCAN in our DFT code, with one mean-value k-point, a cutoff of 410 eV, a finer grid for the density than usual and the PAW files Ca_sv, F, Na_pv and O. The start is the lowest state of this charge in an earlier search of many sites, shapes and spins, in r²SCAN and HSE06. Its relaxation is in the meta-GGA r²SCAN, as a closed shell. That state's bonds, charges and core levels are used to choose at most three atoms, within 5.5 Å of the defect. On that structure, r²SCAN, the screened hybrid HSE06 and the GGA PBEsol give each one's binding energy as the difference of two total energies (ΔSCF), without and with a whole core hole. Its electron leaves the cell, the valence electrons relax, and the atoms and the other core electrons are held. The hole has no spin, and there is no spin–orbit coupling. Such an energy holds a constant of the PAW file, so only its shift is given, from a reference in the same supercell. Our own code aligns each cell with the perfect one by its far atoms' core levels, and takes out the potential of a charged defect's images, as Kumagai and Oba's point charges (Phys. Rev. B 89, 195205) in the crystal's calculated static permittivity. Bader charges are from critic2, with the smooth valence density summed in the whole density's basins, so they can differ from all-electron ones. The warm-ups start from neutral atoms' density, which in a charged cell draws a harmless warning from VASP's mixer (BRMIX).", "definitions": "A positive shift is to a higher binding energy. It's that between two peaks of one sample, with one Fermi level, in the limit of few defects. A defect that moves the Fermi level also moves all the peaks together, which isn't counted. A charged defect's own potential is counted, with no screening by free carriers or by a nearby defect of the other sign. The initial-state part is from the Kohn–Sham core level in the ground state, and the screening part is the rest, which is negative where the electrons screen the hole better than at the reference. The final state is the one that an SCF with a closed shell reached, and there are no satellites, widths or intensities. Few atoms lie beside a dilute defect, so a shift doesn't show that its peak could be seen. A small v is a vacancy.", "lab_check": "This method missed its lab check, whose mark was a mean miss of 25%. On 36 shifts of a host's atom with one or two known bonds changed, r²SCAN's mean miss was 0.63 eV, or 56% of the measured shifts' mean size (59% in HSE06 and 52% in PBEsol). Of the 34 that were measured at 0.3 eV or more, it gave 33 the right sign and 1 almost no shift, but it gave the smaller shift of Si–H in silicon the wrong sign. All are lines of O, C, Si, Ge or As, so no metal's line was checked, and none was measured at a lone defect in a bulk crystal. They are of the same bond at a surface, at an interface or in a film, where its strain, screening and charge differ. Our shift was too large in 13 of the 14 where our defect was charged (mostly O–H), and too small in 15 of the 22 where it was neutral. On 6 shifts between two forms of a guest, mostly in heavily doped or implanted samples, r²SCAN's mean miss was 2.55 eV (89%), with every sign right. Most of that miss is from two shifts in SiO₂ between forms of opposite charge, which it made about 2.5 times too large.", "known_error": "In our tests in r²SCAN, a cell about twice as large moved 35 shifts at 16 charged defects by a mean 0.02 eV (1.5% of their mean size) and at most 0.08, and 12 shifts at 6 neutral ones by a mean 0.04 eV (6%) and at most 0.15, at a deep defect in silicon. A cutoff of 600 eV with harder PAW files for the light elements moved 20 shifts by a mean 0.01 eV (0.7%). Like atoms' core levels in the perfect cells differ by up to 0.04 eV, and mostly by under 0.01, so a shift of under 0.1 eV means little. Searching 61 defects again, with three times the random moves, found a lower state at 7 of their 183 stable charges (4%).", "notes": ["In r²SCAN an atom of Na_Ca–O_F(+2) moved 0.46 Å from the start, which was HSE06's shape, so the two functionals may differ on its structure."], "lines": [{"line": "O 1s", "atom": "O1", "which": "the defect's own O", "neighbours_in_r²SCAN": "3 F at 1.43 to 1.77 Å and 1 Na at 2.27 Å", "Bader_charge_in_r²SCAN_e": 0.22, "against": "the line of O_F(-1) in the same crystal", "no_value": {"r²SCAN": "With the core hole, the electrons didn't pass our tests of convergence."}}, {"line": "Na 1s", "atom": "Na2", "which": "the defect's own Na", "neighbours_in_r²SCAN": "5 F at 2.12 to 2.56 Å and 1 O at 2.27 Å", "Bader_charge_in_r²SCAN_e": 0.88, "against": "the line of Na_Ca(-1) in the same crystal", "shift_eV": {"r²SCAN": 1.56, "HSE06": 1.65, "PBEsol": 1.49}, "agreement_between_methods": "The three methods agree on the sign. They span 0.16 eV, or 10% of their mean size.", "parts_in_r²SCAN_eV": {"initial_state": 1.78, "screening": -0.22}, "alignment_and_images_included_in_r²SCAN_eV": 1.43, "reference_sites_in_r²SCAN": [{"neighbours": "8 F at 2.42 to 2.43 Å", "Bader_charge_e": 0.91}]}, {"line": "F 1s", "atom": "F3", "which": "the F whose bonds the defect changes most, or one of several such, which is on or near a site of its own, 1.4 Å from the nearest part of the defect", "neighbours_in_r²SCAN": "1 O at 1.43 Å, 1 Na at 2.56 Å and 2 Ca at 2.62 to 2.66 Å", "Bader_charge_in_r²SCAN_e": -0.19, "against": "the line of F in the perfect crystal", "no_value": {"r²SCAN": "With the core hole, the electrons didn't pass our tests of convergence."}}], "structure_in_r²SCAN": {"shape": "One O lies between the sites, with 3 F at 1.43 to 1.77 Å and 1 Na at 2.27 Å. One Na lies 0.79 Å from an 8-fold site of Ca, with 5 F at 2.12 to 2.56 Å and 1 O at 2.27 Å. A 4-fold site of F is empty, 2.02 Å from the O and 2.90 Å from the Na. Those two atoms are 2.27 Å apart.", "largest_force_eV_per_Å": 0.02, "triplet_above_the_closed_shell_at_this_structure_and_k_point_eV": 1.78, "nearest_and_most_shifted_atoms": {"columns": "atom, x, y and z (Å from the defect's middle), Bader charge (e), and initial-state shift (eV; Ca 2p, F 1s, Na 1s and O 1s) from its own site in the perfect crystal, or for one of the defect's own atoms from its reference", "rows": ["O1 0.799 -0.488 -0.495 +0.22 +12.28", "Na2 -1.473 -0.444 -0.443 +0.88 +1.78", "F3 0.618 -1.477 -1.510 -0.19 +6.96", "F4 0.754 0.885 -1.582 -0.49 +3.81", "F5 0.753 -1.616 0.864 -0.50 +3.70", "F6 -1.991 1.009 1.010 -0.85 +0.78", "F7 -2.099 -1.880 0.998 -0.85 +0.63", "F8 -2.105 1.001 -1.881 -0.85 +0.63", "F9 -2.087 -1.890 -1.887 -0.84 +0.71", "F10 3.127 0.936 0.941 -0.85 +1.27", "F11 0.679 0.928 3.403 -0.85 +1.09", "F12 0.683 3.409 0.941 -0.85 +1.09", "Ca13 -0.809 2.390 2.395 +1.69 +0.77", "Ca14 2.193 -0.492 2.468 +1.68 +1.02", "Ca15 2.203 2.476 -0.477 +1.68 +1.00", "F16 3.262 -1.771 -1.764 -0.84 +1.19", "Ca17 2.194 -0.352 -3.268 +1.68 +1.13", "F18 3.397 0.993 -1.801 -0.84 +1.14", "F19 3.396 -1.809 0.991 -0.84 +1.14"]}, "references": {"Na_Ca(-1)": "One Na lies on an 8-fold site of Ca, with 8 F at 2.42 to 2.43 Å.", "O_F(-1)": "One O lies on a 4-fold site of F, with 4 Ca at 2.22 Å and 6 F at 2.83 Å."}, "primitive_cell_Å": ["2.7193 -2.7193 0.0000", "-2.7193 0.0000 -2.7193", "2.7193 2.7193 0.0000"], "supercell_matrix": [[-4, -3, -1], [-2, 2, 1], [-2, -3, -4]], "nearest_image_Å": 12.8}, "run_times": ["r²SCAN relaxation in VASP, with core levels and a triplet's single point, 3 runs (120 atoms): 408 to 8,292 s each on 16 vCPUs (AMD EPYC).", "r²SCAN relaxation of the perfect cell in VASP, with core levels (120 atoms): 323 s on 16 vCPUs (Intel Xeon).", "r²SCAN single point in VASP, and its Bader charges in critic2, 4 runs (120 atoms): 353 to 500 s each on 16 vCPUs (Intel Xeon).", "r²SCAN single points without a core hole and with each, in VASP, from a semilocal warm-up, 4 runs (120 atoms): 253 to 4,348 s each on 16 vCPUs (AMD EPYC, Intel Xeon).", "HSE06 single point without a core hole, in VASP, from a semilocal warm-up, 3 runs (120 atoms): 662 to 820 s each on 16 vCPUs (AMD EPYC).", "HSE06 single point with a core hole, in VASP, from a semilocal warm-up, 3 runs (120 atoms): 633 to 1,264 s each on 16 vCPUs (AMD EPYC).", "PBEsol single points without a core hole and with each, in VASP, from a semilocal warm-up, 3 runs (120 atoms): 136 to 1,210 s each on 16 vCPUs (AMD EPYC, Intel Xeon).", "PBEsol single point without a core hole, in VASP, from a semilocal warm-up (120 atoms): 75 s on 16 vCPUs (AMD EPYC)."]}